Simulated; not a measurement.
{"formula": "MnVSb2O8", "space_group": "Cmmm", "property": "magnetic ground state among collinear orders", "method": {"name": "r²SCAN+U (U = 1.7 eV on Mn and 1 eV on V)", "program": "dft", "known_error": "On oxides and halides with a U in our tests, it told rightly whether a magnet has a net moment or is an antiferromagnet in 158 of 184, missed measured ordered moments by 0.3 μB on average, and gave an order to 10 of 11 that really have none. Its competing phases and elements may have used any of our builds. Put on one zero, their energies agreed within 0.13 meV per atom in nine of ten, but about one magnetic run in fifty ended in another state."}, "notes": ["The moments are spins alone, and a site's is that within a sphere whose radius is about 0.4 of its atom's shortest bond.", "The values with spin–orbit coupling rest on a further run, with no atom moved and the spins started along c. All the others leave it out.", "In our tests on oxides, the gap in r²SCAN with a U missed measured ones by 0.5 eV on average, and was about as often too wide as too narrow."], "caution": "Some of these results are doubtful; see the notes after them.", "values": {"magnetic_order": "antiferromagnetic", "kind_of_order_is_decided_in_this_method": true, "net_moment_μB_per_formula_unit": 0.0, "site_moments_μB": {"Mn": [3.39, -3.39], "V": [1.52, -1.52]}, "with_spin_orbit": {"sizes_of_spin_moments_μB": {"Mn": 3.39, "V": 1.52}}, "without_it_on_the_same_k_points": {"sizes_of_spin_moments_μB": {"Mn": 3.39, "V": 1.52}}, "list_of_orders": [{"order": "the ground state's order (spins opposed in all of the Mn–V pairs at 3.06 Å and half of the Mn–Mn pairs at 4.68 Å)", "energy_meV_per_magnetic_atom": -21}, {"order": "spins opposed in all of the Mn–V pairs at 3.06 Å and all of the Mn–Mn pairs at 4.68 Å", "energy_meV_per_magnetic_atom": -18.0}, {"order": "spins opposed in half of the Mn–V pairs at 3.06 Å and half of the Mn–Mn pairs at 4.68 Å", "energy_meV_per_magnetic_atom": -14.7}, {"order": "Mn opposed to V (spins opposed in all of the Mn–V pairs at 3.06 Å and none of the Mn–Mn pairs at 4.68 Å)", "energy_meV_per_magnetic_atom": -14.1}, {"order": "parallel spins", "energy_meV_per_magnetic_atom": 0}]}, "structure": {"cell": {"a": 6.448, "b": 6.785, "c": 6.117}, "sites": [["Mn", "2a", 0, 0, 0], ["V", "2d", 0, 0, 0.5], ["Sb", "4l", 0, 0.5, 0.2472], ["O", "4i", 0, 0.3114, 0], ["O", "4j", 0, 0.3073, 0.5], ["O", "8o", 0.1948, 0, 0.2461]], "relaxed_in": "r²SCAN+U (U = 1.7 eV on Mn and 1 eV on V)", "starting_structure": "a calculated one from the Alexandria database"}, "ground_state": {"method": "r²SCAN+U", "program": "dft", "energy_above_hull_meV_per_atom": 38}, "notes_on_the_results": {"notes": ["By their coarse meshes of k-points, the list's energies can be several meV off.", "Spins are opposed in all of the Mn–V pairs at 3.06 Å. The spins form alternating (112) layers, 2.6 Å apart.", "This is the lowest state found from nine collinear starts. The list's distances and energies, per Mn or V atom, are from rougher runs with fewer k-points, on the structure relaxed from parallel spins. With the two compared states relaxed and with the full k-points, this state lies 21 meV per Mn or V atom below parallel spins. The list leaves out further states, from −10.8 up.", "The electrons with a U may settle in several states, and this is the lowest that a search found in this cell."]}}